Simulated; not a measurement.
{"formula": "BaFe3(PO4)3", "space_group": "Imma", "property": "electronic permittivity and Born charges", "method": {"name": "HSE06 perturbation theory, with the ions held, on the structure from r²SCAN+U (U = 2.5 eV on Fe), in its magnetic order", "program": "dft", "known_error": "In our tests of HSE06 on 15 magnetic insulators, beside four in which it gave no value or didn't finish, the electronic permittivity was typically 6% from the measured one, and no crystal's mean error was much over 10%, except in two compounds of Eu, whose values were 20 and 51% too high."}, "notes": ["The indices and the reflectance, at normal incidence, hold well below the gap and above the vibrations, and the polarisability is by Clausius and Mossotti's relation. A single permittivity is a mean over directions, and the single index and the reflectance follow from the mean electronic permittivity. The principal indices are listed lowest first, and the birefringence is their spread.", "Tensors have x along a and y in the plane of a and b, and a Born tensor is that of the atom at its site's listed position, with a row for each direction of the field. An element's sites are numbered in the structure's order.", "The structure's stability wasn't tested in HSE06.", "The remaining notes are on the crystal's structure and ground state.", "In our tests on oxides, the gap in r²SCAN with a U missed measured ones by 0.5 eV on average, and was about as often too wide as too narrow.", "r²SCAN+U can choose the wrong magnetic order, or give one to a crystal that really has none."], "caution": "Some of these results are doubtful; see the notes after them.", "structure": {"cell": {"a": 10.582, "b": 13.516, "c": 6.641}, "sites": [["Ba", "4e", 0, 0.25, 0.3913], ["Fe", "4a", 0, 0, 0], ["Fe", "8g", 0.25, 0.6319, 0.25], ["P", "4e", 0, 0.25, 0.8964], ["P", "8g", 0.25, 0.0716, 0.25], ["O", "8h", 0, 0.1563, 0.0269], ["O", "8i", 0.1174, 0.25, 0.7578], ["O", "16j", 0.1378, 0.0014, 0.7942], ["O", "16j", 0.2164, 0.1339, 0.4336]], "relaxed_in": "r²SCAN+U (U = 2.5 eV on Fe)", "starting_structure": "a calculated one from the Materials Project"}, "values": {"electronic_permittivity": 3.2, "refractive_index": 1.79, "principal_refractive_indices": [1.763, 1.785, 1.821], "birefringence": 0.058, "reflectance_below_the_gap": 0.08, "electronic_polarisability_Å3_per_formula_unit": 24.0, "electronic_permittivity_tensor": [[3.31, 0, 0], [0, 3.11, 0], [0, 0, 3.19]], "born_charges_e": [{"site": "Ba", "mean": 2.72, "tensor": [[2.85, 0, 0], [0, 2.37, 0], [0, 0, 2.94]]}, {"site": "Fe1", "mean": 4.18, "tensor": [[5.11, 0, 0], [0, 3.84, 0.39], [0, -0.2, 3.59]]}, {"site": "Fe2", "mean": 2.39, "tensor": [[1.91, 0, 0.02], [0, 2.49, 0], [0.02, 0, 2.78]]}, {"site": "P1", "mean": 3.76, "tensor": [[3.73, 0, 0], [0, 3.99, 0], [0, 0, 3.58]]}, {"site": "P2", "mean": 3.74, "tensor": [[3.81, 0, -0.01], [0, 3.55, 0], [0.72, 0, 3.86]]}, {"site": "O1", "mean": -1.97, "tensor": [[-1.18, 0, 0], [0, -3.02, 0.47], [0, 0.43, -1.69]]}, {"site": "O2", "mean": -1.91, "tensor": [[-2.32, 0, 0.48], [0, -1.64, 0], [0.44, 0, -1.78]]}, {"site": "O3", "mean": -2.0, "tensor": [[-2.63, 0.45, 0.83], [0.31, -1.72, -0.12], [1.04, -0.23, -1.65]]}, {"site": "O4", "mean": -1.79, "tensor": [[-1.4, 0.29, 0.09], [0.35, -1.52, -0.51], [0.03, -0.5, -2.46]]}]}, "ground_state": {"method": "r²SCAN+U", "program": "dft", "energy_above_hull_meV_per_atom": 0, "magnetic_order": "ferrimagnetic", "kind_of_order_is_decided_in_this_method": false}, "notes_on_the_results": {"notes": ["Where the gap without exact exchange is narrow or closed, as it is here, HSE06's electronic permittivity can be far off.", "The remaining notes are on the crystal's structure and ground state.", "The magnetic order is undecided, since the lowest states are too close to rank with confidence.", "The gap depends on the order: in r²SCAN+U and on the same k-points, another state, with opposed spins and no net moment, has a gap that is 0.17 eV wider."]}, "run_times": {"this_property": ["HSE06 single point (38 atoms, 12 k-points, spin-polarised): 15 min on 16 vCPUs (Intel Xeon).", "HSE06 DFPT permittivity and Born charges with their ground state (38 atoms, 12 k-points, further k-points of its own for the field's response, spin-polarised): 13 min on 32 vCPUs (Intel Xeon).", "Together these used 11 vCPU-hours."]}}